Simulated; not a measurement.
{"formula": "NiGaTeO6", "space_group": "P-31c", "property": "refractive index and optical absorption", "method": {"name": "r²SCAN+U by independent particles, moved to HSE06's gap, without excitons, local fields, phonons or spin–orbit coupling", "program": "dft", "known_error": "We have no test on magnets, and in our tests on 54 other crystals with direct gaps over 1.2 eV, it missed the refractive index measured below the gap by 3% on average."}, "notes": ["Those differ slightly, which adds to the error of any difference between the runs, and can by itself fail a check.", "HSE06 can hold up moments and open a false gap in a compound that is really a metal, as many with one d electron or a mixed valence are.", "The onsets share the error of HSE06's gap. In our tests on 44 magnetic insulators of 3d metals, HSE06 missed the measured gap, mostly an edge of absorption, by 0.7 eV on average, and was usually too wide.", "The remaining notes are on the crystal's structure and ground state.", "In our tests on oxides, the gap in r²SCAN with a U missed measured ones by 0.5 eV on average, and was about as often too wide as too narrow.", "r²SCAN+U can choose the wrong magnetic order, or give one to a crystal that really has none."], "caution": "Some of these results are doubtful; see the notes after them.", "values": {"refractive_index_at_long_wavelengths": 2.96, "electronic_permittivity": 9.57, "refractive_index_at_589_nm": 1.31, "refractive_index_at_589_nm_by_polarisation": {"across c": 1.38, "along c": 0.63}, "birefringence_at_long_wavelengths": 2.006, "birefringence_at_589_nm": 1.271, "abbe_number": null, "onset_of_direct_absorption_at_1_per_μm_eV": 1.05, "onset_above_band_gap_eV": 0.06, "onset_of_direct_absorption_at_10_per_μm_eV": 1.24, "direct_absorption_at_589_nm_per_μm": 29, "efficiency_of_an_ideal_solar_cell_0.5_μm_thick_by_direct_absorption_percent": 29.1}, "structure": {"cell": {"a": 5.076, "c": 8.599}, "sites": [["Ni", "2b", 0, 0, 0], ["Ga", "2c", "1/3", "2/3", 0.25], ["Te", "2d", "2/3", "1/3", 0.25], ["O", "12i", 0.0069, 0.3515, 0.6294]], "relaxed_in": "r²SCAN+U (U = 2.4 eV on Ni)", "starting_structure": "a calculated one from the Alexandria database"}, "ground_state": {"method": "r²SCAN+U", "program": "dft", "energy_above_hull_meV_per_atom": 145, "magnetic_order": "antiferromagnetic", "kind_of_order_is_decided_in_this_method": false}, "notes_on_the_results": {"notes": ["Every transition is moved up by 0.78 eV, which makes the least direct gap 1.05 eV, as in HSE06. The band gap in HSE06 is 0.98 eV, and without phonons nothing is absorbed between the two.", "The transition across r²SCAN+U's least direct gap is weak: its Kane energy 2|p|²/m is 0.11 eV, as a mean over polarisations (0.05 across c and 0.22 along c). That is summed over the 2 transitions within about 0.03 eV of the lowest. No transition at that point up to 3.0 eV higher has a mean Kane energy of 1 eV.", "Some polarisation reaches 1 per μm at 1.05 eV, and at 1.24 eV all of them do, a spread of 0.19 eV.", "Up to 8 eV, the mean ε₂, smoothed, has peaks of 23 at 1.4 eV and 2.3 at 6.2 eV.", "Light of 589 nm lies above the direct gap, so the index there is the real part of a complex one, which we haven't tested and which can change fast with the wavelength. The mean index doesn't rise from 656 nm to 486, where it is 1.67 and 1.28, so it has no Abbe number.", "The mean indices, the absorption, its onsets and the efficiency are from n and k averaged over the three principal polarisations, whose permittivities are the eigenvalues of the complex tensor. The electronic permittivity is the mean of those eigenvalues in the static limit, and so needn't be the mean index squared. At 589 nm the three polarisations have indices of 0.68, 1.32 and 1.94, and coefficients 4πk/λ of 63, 12 and 10 per μm. The calculated state has less symmetry than the space group, so the principal polarisations aren't those that the space group singles out, and this spectrum is that of one domain. A figure across c is from ε averaged over that plane. The onsets that are given for single polarisations are for linear ones, which needn't be these. Where the polarisations differ much, a real film or powder can be far from their mean, depending on its grains' size and orientation. For the first polarisation, ε₁ is negative, and a flat face would reflect 77% of the light, so the coefficient says how fast light dies away inside the crystal, and not how much of a beam is absorbed. Strong transitions at lower photon energies push at least one polarisation's ε₁ near or below zero there. Local fields and those transitions' lifetimes would move and weaken that resonance, so the values at this wavelength are only rough.", "Sunlight (AM1.5G) offers 49.1 mA/cm² above the band gap of 0.98 eV, of which a film 500 nm thick on a mirror, with no reflection at its front, absorbs 45.6 by direct transitions. With only the radiative loss of a perfect absorber with that gap, a film's efficiency would be 29.1%. That is as uncertain as the absorption near the edge.", "The shift exceeds the gap that it corrects, so the strength of the absorption near the edge is uncertain. Where that absorption is strong, the index is uncertain too, even at long wavelengths. In a magnet one shift for all transitions is crude, and those within an ion's own shell, which colour many such crystals, are missing. Its magnetic order, with its orbitals, has less symmetry than the given structure, and so adds to any difference between polarisations. Domains, or warmth, would average that part out. If p, d or f levels of Te form a band edge, spin–orbit coupling mixes them, which can brighten a weak or forbidden transition, though not one that parity forbids, and can shrink the spread between polarisations.", "The order of its spins splits polarisations that the given structure makes alike, so the spread of the onsets is unsure, and the birefringence may owe something to that order.", "The remaining notes are on the crystal's structure and ground state.", "In its magnetic order, a distortion strains the crystal by up to 2.8% and shifts atoms by up to 0.08 Å, which is averaged out in the structure that is given.", "The ground state's band edges weren't searched for again with spin–orbit coupling, so its gap with that may be too wide."]}, "run_times": {"this_property": ["HSE06 single point with band energies (36 atoms, 20 k-points, bands at 9 k-points, spin-polarised): 1.9 min on 16 vCPUs (AMD EPYC).", "PBEsol+U single point, 2 runs (36 atoms, 12 k-points, spin-polarised): 13 to 16 s each on 4 vCPUs (AMD EPYC).", "PBEsol+U search for the lowest filling of the orbitals (36 atoms, 12 k-points, spin-polarised, light settings): 13 s on 4 vCPUs (AMD EPYC).", "HSE06 single point with band energies (36 atoms, 20 k-points, bands at 9 k-points, spin-polarised): 15 min on 16 vCPUs (AMD EPYC).", "r²SCAN+U single point with independent-particle optics, 2 runs (36 atoms, 384 k-points, spin-polarised): 5.5 min (1 k-point for the optics, 61 empty bands) and 2.3 h (111 empty bands) on 16 vCPUs (AMD EPYC).", "Together these used 43 vCPU-hours."]}}